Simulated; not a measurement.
{"material": "amorphous SiO₂", "defect": "holes trapped by the film itself, singly and as a closed-shell pair", "method": "These results are calculated by density functional theory, in the hybrid HSE06 unless a key names another functional. The film is modelled by 6 periodic cells, with no surface, which were chosen from 12 for a low energy, a wide gap and few dangling bonds. First the learned potential PET-MAD-S 1.6 quenched them from the melt at about 80 K/ps, with springs to keep hot anions from pairing. r²SCAN then aged each by keeping whichever of over 100 local disturbances lowered it, and r²SCAN+rVV10 relaxed it to zero stress. Plain r²SCAN then relaxed its atoms once more. Each site is one cell, with the deepest trap that was found in it at each charge. A pair can lie elsewhere than a single carrier, or switch several bonds, so U needn't be one trap's. Our plane-wave PAW DFT code relaxed each charge at fixed volume and spin, first in r²SCAN (500 eV) from distorted starts and from the neighbouring charges' structures, and then in HSE06 (450 eV) from the best of those, at the k-point (¼, ¼, ¼), with Γ too for the band edges. Spin–orbit coupling and zero-point motion are left out. Charged cells have Kumagai and Oba's correction, and vertical levels that of Gake et al., both in our own code, with the film's dielectric constants from perturbation theory in r²SCAN, at Γ in one to three of its cells. A carrier that is trapped away from the defect gets a point charge of its own, even in a neutral cell. Where such a neutral has one pair and no spin, the defect's point charge is shifted by the dipole of the ions' moves. With a distant carrier the correction is rough, and can be off by more than the error stated below.", "known_error": "In our tests, mostly on vacancies, H and main-group guests in oxides and nitrides, a site's thermodynamic level in HSE06 moved by 0.05 eV in VASP at the same structures (root mean square), by 0.2 in a cell four times as large, and by 0.2 with 60% more starts, which moved a mean of six sites by 0.1. Most hardly moved, and a few by 1 eV or more. Those starts moved HSE06's vertical levels by 0.4 eV, and formation energies in both HSE06 and r²SCAN by 0.2, apart from two sites in Si₃N₄. Where we compared them, HSE06's gaps of such cells lay from about 1.5 eV under measured ones (SiO₂ and AlN) to about 1 over (Nb₂O₅), so whether a level near an edge is in a real film's gap isn't settled.", "check_against_measurements": "In HSE06, eleven vertical levels in amorphous oxides were 0.9 eV from measured absorption, photoemission and detrapping energies (root mean square), which misses our bar of 0.6, though an absorption also has the attraction that these leave out. The error in a change was 1.2 eV, against 2.1 for predicting none. HSE06's thermodynamic levels in two silicate glasses failed against redox potentials in melts: under 80% of pairs were in order, and changes were worse than predicting none. A melt compensates each charge and these cells don't, and the errors follow the defect's charge, by about 1 eV for each unit.", "warnings": ["Some of these results are doubtful; see the notes after them."], "definitions": "A level is the Fermi level at which two relaxed charges are equal in energy, whatever barrier lies between them. A vertical level keeps the atoms of its first charge, and has no attraction between electron and hole. Each method's edges are its own highest filled and lowest empty levels of the same cell with nothing added. They can be tail states, and they and the film's own traps can lie on the miscoordinated atoms that a fast quench leaves. U is the level at which a charge gains an electron less that at which it loses one. A carrier counts as spread if under about half of it lies in a sphere of 15 atoms' volume. So small a cell can't hold a shallow, hydrogen-like state. A state with no unpaired electron is spin-restricted. Each method has its own state of each charge, which is the lowest that it found before any correction, except that one with a spread carrier has to be 0.7 eV lower to count. Charges that weren't tried can be lower, as the film itself can trap further carriers. A bond is any contact within 0.45 Å of the covalent radii's sum that no third atom bridges at over 80°. But two cations, or two anions, that have two N or O neighbours in common count as bonded only if they share a filled orbital near the gap. An atom's spin or share is that in its Voronoi cell. Where a state lists contacts between the film's cations, two that have an N or O neighbour in common appear only if they share a filled orbital near the gap. A real bond can be missing from that list.", "charges_tried": ["+2", "+1", "0"], "site": "2 of 6", "the_host_cells_atoms_by_number_of_bonds_in_r2scan": {"O": {"2": 72}, "Si": {"4": 36}}, "structure_before_relaxing_made_from_the_r2scan_host": {"lattice_angstrom": [[11.727, 0.015, -0.007], [0.015, 11.403, 0.171], [-0.007, 0.171, 11.573]], "positions_angstrom": {"O1": [3.82, 2.45, 1.67], "O2": [4.86, 1.62, 11.24], "O3": [5.85, 9.45, 1.54], "O4": [7.17, 10.68, 3.38], "O5": [0.85, 3.22, 7.81], "O6": [8.36, 8.76, 2.03], "O7": [6.43, 3.31, 5.99], "O8": [9.11, 4.17, 11.43], "O9": [11.18, 3.27, 10.03], "O10": [3.22, 9.47, 1.35], "O11": [8.32, 3.77, 4.19], "O12": [1.16, 5.36, 11.24], "O13": [7.91, 1.78, 7.53], "O14": [8.79, 6.46, 0.84], "O15": [11.63, 5.28, 2.88], "O16": [5.78, 6.83, 11.23], "O17": [3.09, 5.37, 9.44], "O18": [7.32, 2.04, 10.7], "O19": [3.64, 5.29, 0.4], "O20": [8.17, 5.28, 6.36], "O21": [9.35, 11.15, 6.89], "O22": [2.46, 0.52, 0.26], "O23": [4.16, 6.84, 4.23], "O24": [1.59, 3.27, 2.78], "O25": [9.71, 1.6, 11.51], "O26": [4.35, 0.02, 2.32], "O27": [10.11, 4.2, 7.78], "O28": [1.82, 3.36, 5.32], "O29": [9.74, 2.1, 5.67], "O30": [3.39, 2.97, 7.4], "O31": [10.5, 1.63, 8.13], "O32": [2.71, 7.66, 7.98], "O33": [7.91, 6.12, 9.99], "O34": [2.26, 5.29, 6.94], "O35": [10.15, 9.5, 11.03], "O36": [11.37, 3.28, 1.02], "O37": [10.45, 6.17, 10.46], "O38": [9.48, 6.71, 3.33], "O39": [6.07, 1.78, 3.05], "O40": [0.41, 8.67, 6.94], "O41": [2.91, 10.07, 10.35], "O42": [8.49, 11.21, 10.05], "O43": [2.39, 10.21, 7.74], "O44": [5.48, 5.63, 2.1], "O45": [10.49, 5.0, 5.21], "O46": [3.56, 0.79, 8.89], "O47": [9.61, 8.83, 5.98], "O48": [8.69, 1.38, 3.32], "O49": [3.83, 4.37, 3.79], "O50": [10.86, 8.05, 1.54], "O51": [5.88, 4.16, 11.47], "O52": [2.65, 8.63, 5.55], "O53": [0.72, 6.24, 8.84], "O54": [0.58, 7.9, 10.9], "O55": [0.8, 9.96, 0.5], "O56": [4.88, 9.89, 8.46], "O57": [7.2, 9.56, 7.13], "O58": [11.51, 7.32, 4.8], "O59": [6.25, 5.4, 4.52], "O60": [7.83, 11.16, 0.94], "O61": [7.63, 8.71, 10.56], "O62": [7.03, 0.81, 5.27], "O63": [10.34, 6.71, 7.13], "O64": [10.8, 2.86, 3.47], "O65": [5.33, 1.24, 7.14], "O66": [3.54, 1.84, 4.09], "O67": [5.32, 2.93, 9.14], "O68": [4.46, 9.29, 3.81], "O69": [5.12, 8.33, 6.26], "O70": [9.31, 9.15, 8.58], "O71": [6.15, 7.63, 8.66], "O72": [2.7, 3.19, 10.94], "Si73": [8.33, 0.85, 11.11], "Si74": [0.28, 6.41, 10.38], "Si75": [0.06, 3.68, 2.53], "Si76": [5.88, 2.74, 10.65], "Si77": [4.47, 9.85, 2.3], "Si78": [10.8, 6.07, 4.03], "Si79": [5.82, 8.86, 7.63], "Si80": [11.47, 8.79, 0.22], "Si81": [9.37, 1.3, 7.03], "Si82": [6.67, 1.8, 6.49], "Si83": [3.46, 10.57, 8.91], "Si84": [10.33, 3.1, 11.4], "Si85": [8.88, 9.63, 10.06], "Si86": [6.84, 7.34, 10.1], "Si87": [11.11, 3.1, 8.43], "Si88": [3.4, 1.83, 0.23], "Si89": [8.82, 9.66, 7.13], "Si90": [2.02, 8.8, 7.04], "Si91": [7.33, 9.98, 1.93], "Si92": [4.92, 5.55, 3.63], "Si93": [2.36, 10.31, 0.25], "Si94": [4.12, 8.26, 4.99], "Si95": [10.93, 7.91, 6.2], "Si96": [4.49, 1.52, 2.82], "Si97": [7.23, 0.81, 3.68], "Si98": [7.3, 4.45, 5.26], "Si99": [9.41, 2.56, 4.17], "Si100": [9.04, 5.75, 11.09], "Si101": [2.69, 3.24, 3.97], "Si102": [2.24, 6.15, 8.3], "Si103": [2.64, 4.81, 10.9], "Si104": [4.38, 2.0, 8.19], "Si105": [9.36, 7.51, 1.93], "Si106": [5.25, 5.38, 0.51], "Si107": [9.77, 5.28, 6.65], "Si108": [2.07, 3.68, 6.87]}}, "gap_in_hse06_ev": 7.51, "gap_in_r2scan_ev": 6.36, "levels": [{"charges": "+2/+1", "above_valence_edge_in_hse06_ev": -1.23, "below_conduction_edge_in_hse06_ev": 8.74, "notes_on_hse06": ["Here it lies below the valence edge, so charge +2 is at best metastable."]}, {"charges": "+1/0", "above_valence_edge_in_hse06_ev": 0.16, "below_conduction_edge_in_hse06_ev": 7.35, "above_valence_edge_in_r2scan_ev": -0.34}, {"charges": "+2/0", "above_valence_edge_in_hse06_ev": -0.53, "below_conduction_edge_in_hse06_ev": 8.05, "notes_on_hse06": ["Here it lies below the valence edge, so charge +2 is at best metastable."]}], "vertical_levels": [{"from_charge": "+2", "to_charge": "+1", "above_valence_edge_in_hse06_ev": 3.69, "below_conduction_edge_in_hse06_ev": 3.82}, {"from_charge": "+1", "to_charge": "0", "above_valence_edge_in_hse06_ev": 1.97, "below_conduction_edge_in_hse06_ev": 5.54}], "u_by_charge_in_hse06_ev": {"+1": 1.38}, "states_in_hse06": [{"charge": "+2", "unpaired_electrons": 0, "carriers": "bound", "correction_included_in_hse06_ev": 1.71, "new_bonds_between_anions": ["O1–O2 at 1.49 Å"], "trapped_pairs": [{"what": "two holes, in a new bond", "mainly_on": [{"atom": "O1", "bonds": "O at 1.49, Si at 1.78, Si at 1.81 Å"}, {"atom": "O2", "bonds": "O at 1.49, Si at 1.72, Si at 1.85 Å"}]}], "other_minima": [{"uncorrected_energy_over_this_in_hse06_ev": 0.67, "unpaired_electrons": 0, "carriers": "some spread over the cell"}], "unpaired_electrons_tried_in_either_method": [0], "starts": {"HSE06": 8, "r²SCAN": 22}, "largest_force_ev_per_angstrom": 0.023, "relaxed_positions_of_atoms_that_moved_over_0.15_angstrom": {"O1": [4.1, 2.32, 1.34], "O2": [4.74, 1.92, 11.7], "O18": [7.19, 1.97, 10.95], "O23": [4.13, 6.81, 4.37], "O28": [1.98, 3.31, 5.32], "O39": [6.17, 1.66, 2.97], "O44": [5.4, 5.87, 2.12], "O46": [3.62, 0.79, 9.11], "O51": [5.99, 4.31, 11.64], "O54": [0.47, 7.98, 10.75], "O65": [5.41, 1.3, 7.33], "O66": [3.56, 1.88, 3.82], "O67": [5.2, 2.9, 9.44], "O72": [2.49, 3.25, 10.89], "Si76": [5.99, 2.96, 10.82], "Si88": [3.04, 1.8, 0.02], "Si93": [2.31, 10.16, 0.26], "Si96": [4.63, 1.36, 2.79], "Si106": [5.23, 5.54, 0.56]}}, {"charge": "+1", "unpaired_electrons": 1, "carriers": "bound", "lowest_of_the_charges_tried_at_fermi_levels": "below 0.16 eV", "correction_included_in_hse06_ev": 0.43, "atoms_with_most_spin": [{"atom": "O1", "spin": 0.46, "bonds": "Si at 1.67, Si at 1.69 Å"}, {"atom": "O2", "spin": 0.46, "bonds": "Si at 1.65, Si at 1.70 Å"}], "other_minima": [{"uncorrected_energy_over_this_in_hse06_ev": 0.35, "unpaired_electrons": 1}], "unpaired_electrons_tried_in_either_method": [1], "starts": {"HSE06": 7, "r²SCAN": 7}, "largest_force_ev_per_angstrom": 0.024, "relaxed_positions_of_atoms_that_moved_over_0.15_angstrom": {"O2": [4.8, 1.76, 11.42], "O18": [7.26, 2.02, 10.84], "Si88": [3.21, 1.85, 0.18]}}, {"charge": "0", "unpaired_electrons": 0, "lowest_of_the_charges_tried_at_fermi_levels": "above 0.16 eV", "unpaired_electrons_tried_in_either_method": [0], "starts": {"HSE06": 2, "r²SCAN": 1}, "largest_force_ev_per_angstrom": 0.017}], "notes_on_the_results": {"warnings": ["HSE06 often shares a hole between two O in silica, as at five of our six sites of Al there, where spin resonance finds it on one."]}}